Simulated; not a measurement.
{"formula": "C10H18Cl4CuN4", "space_group": "P-1", "property": "Bader charges", "method": {"name": "r²SCAN+rVV10, with Bader's analysis of the density", "program": "our DFT code", "known_error": "In our tests on over 100 crystals, our DFT code's and VASP's mean charges of an element differed by 0.01 e in the median, and by about 0.3 e at most, in perchlorates, where our DFT code's match a calculation with all the electrons."}, "notes": ["Sites are numbered by element in the order of the structure's list, and are given only where an element's atoms differ by 0.05 e or more.", "A Bader charge is not an oxidation state: in a salt it's usually smaller, and in an alloy it also counts how the atoms share the space.", "Our own script averages the atoms' charges, and gives any maximum of the density on a bond between two like atoms of a non-metal or metalloid to those atoms.", "The remaining notes are on the crystal's structure and ground state.", "r²SCAN binds monovalent Cu in halides too weakly against divalent Cu and the metal, by 0.3 to 0.5 eV for each Cu atom in our tests against measurement. So it makes the real CuCl, CuBr and CuI unstable, and halides with less Cu too stable.", "Without a U, the gap in r²SCAN+rVV10 of a compound with moments on an open d shell can be several times too narrow.", "r²SCAN+rVV10 can choose the wrong magnetic order, or give one to a crystal that really has none."], "caution": "The crystal's structure or ground state is in some doubt; see the notes after the results.", "structure": {"cell": {"a": 7.776, "b": 8.969, "c": 11.922, "alpha": 81.18, "beta": 85.05, "gamma": 72.75}, "sites": [["N", "2i", 0.0408, 0.3737, 0.4014], ["N", "2i", 0.1316, 0.7001, 0.4656], ["N", "2i", 0.2237, 0.9353, 0.0347], ["N", "2i", 0.2972, 0.1241, 0.9286], ["H", "2i", -0.0214, 0.2818, 0.051], ["H", "2i", 0.0404, 0.9632, 0.8075], ["H", "2i", 0.0713, 0.7909, 0.747], ["H", "2i", 0.1568, 0.3775, 0.3538], ["H", "2i", 0.1393, 0.0599, 0.2633], ["H", "2i", 0.1368, 0.9655, 0.5675], ["H", "2i", 0.1632, 0.4849, 0.7129], ["H", "2i", 0.1725, 0.1938, 0.6554], ["H", "2i", 0.1793, 0.7467, 0.3899], ["H", "2i", 0.1728, 0.2784, 0.1161], ["H", "2i", 0.1715, 0.8712, 0.0999], ["H", "2i", 0.2842, 0.005, 0.4524], ["H", "2i", 0.3136, 0.2347, 0.5389], ["H", "2i", 0.3105, 0.2344, 0.9011], ["H", "2i", 0.3641, 0.9427, 0.5915], ["H", "2i", 0.386, 0.5822, 0.541], ["H", "2i", 0.3656, 0.7457, 0.94], ["H", "2i", 0.4617, 0.991, 0.803], ["Cu", "2i", 0.411, 0.5613, 0.2064], ["C", "2i", 0.0409, 0.2863, 0.5029], ["C", "2i", 0.0274, 0.1218, 0.2084], ["C", "2i", 0.093, 0.203, 0.0984], ["C", "2i", 0.133, 0.5573, 0.6323], ["C", "2i", 0.2009, 0.1863, 0.5647], ["C", "2i", 0.2029, 0.0903, 0.0232], ["C", "2i", 0.2422, 0.6043, 0.548], ["C", "2i", 0.2492, 0.0146, 0.5423], ["C", "2i", 0.3322, 0.8696, 0.9469], ["C", "2i", 0.3786, 0.9895, 0.8797], ["Cl", "2i", 0.1102, 0.6566, 0.1899], ["Cl", "2i", 0.3333, 0.4756, 0.8991], ["Cl", "2i", 0.4223, 0.3111, 0.277], ["Cl", "2i", 0.4412, 0.7591, 0.2932]], "relaxed_in": "r²SCAN+rVV10", "starting_structure": "a measured one from the Crystallography Open Database"}, "values": {"mean_charges_e": {"N": -1.35, "H": 0.18, "Cu": 0.97, "C": 0.38, "Cl": -0.65}, "charges_of_unlike_sites_e": {"H1": 0.09, "H2": 0.01, "H3": 0.04, "H4": 0.52, "H5": 0.02, "H6": 0.01, "H7": 0.18, "H8": 0.06, "H9": 0.52, "H10": 0.08, "H11": 0.51, "H12": 0.02, "H13": 0.07, "H14": 0.52, "H15": 0.05, "H16": 0.14, "H17": 0.18, "H18": 0.16, "C1": 1.09, "C2": -0.02, "C3": 0.04, "C4": 0.41, "C5": 0.06, "C6": 1.09, "C7": 0.41, "C8": -0.02, "C9": 0.39, "C10": 0.4}, "mean_basin_volumes_Å3": {"N": 13.3, "H": 5.6, "Cu": 13.0, "C": 9.4, "Cl": 32.3}}, "ground_state": {"method": "r²SCAN+rVV10", "program": "our DFT code", "energy_above_hull_meV_per_atom": 182, "magnetic_order": "ferromagnetic", "kind_of_order_is_decided_in_this_method": false}, "notes_on_the_results": {"notes": ["The remaining notes are on the crystal's structure and ground state.", "The magnetic order is undecided, since the lowest states are too close to rank with confidence."]}, "run_times": {"this_property": ["Our DFT code, r²SCAN+rVV10 single point with Bader charges (74 atoms, 60 k-points, spin-polarised): 91 s on 16 vCPUs (AMD EPYC)."]}}